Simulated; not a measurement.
{"formula": "WFe14Al", "space_group": "P4/mmm", "property": "Bader charges", "method": {"name": "r²SCAN, with Bader's analysis of the density", "program": "our DFT code", "known_error": "In our tests on over 100 crystals, our DFT code's and VASP's mean charges of an element differed by 0.01 e in the median, and by about 0.3 e at most, in perchlorates, where our DFT code's match a calculation with all the electrons."}, "notes": ["Sites are numbered by element in the order of the structure's list, and are given only where an element's atoms differ by 0.05 e or more.", "A Bader charge is not an oxidation state: in a salt it's usually smaller, and in an alloy it also counts how the atoms share the space.", "Our own script averages the atoms' charges, and gives any maximum of the density on a bond between two like atoms of a non-metal or metalloid to those atoms.", "Electrons between the atoms, as in an electride, count as an atom's unless the density has a maximum there.", "The values leave out spin–orbit coupling.", "The remaining notes are on the crystal's structure and ground state.", "r²SCAN puts the magnetic metals Cr, Fe and Co too low in energy beside many of their compounds, so one that has been made can seem unstable, most of all where that element is among its competing phases.", "The magnetic orders were compared without spin–orbit coupling, which is strong on W, and can change which is lowest.", "r²SCAN can give a metal moments that are too large, or that the real one lacks, and can choose the wrong order."], "structure": {"cell": {"a": 5.734, "c": 5.847}, "sites": [["W", "1a", 0, 0, 0], ["Fe", "1b", 0, 0, 0.5], ["Fe", "1d", 0.5, 0.5, 0.5], ["Fe", "2e", 0, 0.5, 0.5], ["Fe", "2f", 0, 0.5, 0], ["Fe", "8r", 0.2503, 0.2503, 0.2554], ["Al", "1c", 0.5, 0.5, 0]], "relaxed_in": "r²SCAN", "starting_structure": "a calculated one from the Alexandria database"}, "values": {"mean_charges_e": {"W": 0.2, "Fe": -0.11, "Al": 1.33}, "charges_of_unlike_sites_e": {"Fe1": 0.02, "Fe2": -0.05, "Fe3": 0.06, "Fe4": -0.02, "Fe5": -0.2}, "mean_basin_volumes_Å3": {"W": 15.3, "Fe": 12.1, "Al": 7.8}}, "ground_state": {"method": "r²SCAN", "program": "our DFT code", "energy_above_hull_meV_per_atom": 37, "magnetic_order": "ferrimagnetic"}, "run_times": {"this_property": ["Our DFT code, r²SCAN single point with Bader charges (16 atoms, 1,024 k-points, spin-polarised): 2.1 min on 16 vCPUs (Intel Xeon)."]}}